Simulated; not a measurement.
{"title": "Selective deposition: binding and first reactions of aniline on bare tetragonal W₂N(001), of the β-Mo₂N type", "notation": "A star marks what is bound to the surface.", "series": [{"series": "Selective deposition: aniline on each surface", "what_changes": "the surface"}, {"series": "Selective deposition: each inhibitor on bare tetragonal W₂N(001), of the β-Mo₂N type", "what_changes": "the inhibitor"}], "method": {"slab": "The slab was cut from the bulk crystal, with 4 atomic layers. The lowest 2 are held at the bulk's places. The best arrangements from annealing with the learned potential PET-MAD-S were at most 0.01 eV lower in DFT. For this record DFT relaxed all but the 48 held atoms of the slab's 96 (W₆₄N₃₂), in a periodic cell of 12.10 by 12.10 Å at 90° (1.46 nm²) that is 27.5 Å high.", "dft": "Plane-wave PAW DFT, with a cutoff of 510 eV (around which the plane waves fade out), a 3×3 mesh of k-points centred on Γ, Gaussian smearing of 0.2 eV and a dipole correction. Each gas is one molecule in a box, at the same cutoff. Structures were converged on r²SCAN+rVV10's own forces, to 0.03 eV/Å unless a doubt says otherwise, by our optimiser, in which a learned potential only chooses the next point. Each energy is then a single point with a search for lower electronic states, magnetic ones included. The values in optB88-vdW, rev-vdW-DF2 and RPBE are such single points on r²SCAN+rVV10's structures, and not those methods' own minima or saddles. RPBE has no dispersion term, so can put a state that dispersion binds, as it does a large adsorbed molecule, far too high.", "search_for_poses": "Poses of the whole molecule were proposed by the learned potential PET-MAD-S 1.6.0 and another learned potential, from 240 starts and by brief heating. DFT relaxed 7 of the lowest. The bound state is the lowest that stayed whole, of those and of the reactions' own starts, and a lower one may exist.", "search_for_reactions": "The sorts of reaction were chosen by rule, from the molecule's groups and the face's sites. Each was searched with the potential PET-MAD (PET-MAD-S 1.6, learned from r²SCAN without spin), with D3(BJ) added, from many docked starts at a few sites of each kind and from the lowest poses, by climbing from half-made bonds and by driving them. DFT followed the likeliest paths of the likeliest sorts, going by their tops and by how firmly their products are held. A product is its own path's, and a lower one may lie at another site. A saddle has a negative curvature in DFT, and was followed down on both sides. No barrier was searched for between the gas, the bound state and a path's own start. A lower path, or another reaction altogether, may exist.", "warnings": "The optimiser's points go through the program's interface for dynamics, which can warn of a trajectory's energy whenever the search jumps to an unrelated structure. A real change of electronic state at a given structure shows against its single point, and is then listed as a doubt.", "states": "All of these are r²SCAN+rVV10's, unless a key names another method. An atom's number is its place in the cell, and a bonded neighbour is any atom within about 1.3 times the sum of the covalent radii, which at a saddle can be a mere contact. Energies count from the surface before the step, with any arriving gas far away. An imaginary wavenumber is from DFT's curvature along a direction that the optimiser's model gave, so its size is a lower limit. Atoms' moments are Hirshfeld's. Where a molecule has no bound empty level, its LUMO is a state of its box. A d band's centre is taken from 10 eV below the Fermi level to 5 eV above. The dipole is the whole cell's, and is positive where its positive end is on top. Lists of vibrations hold the other atoms still, and so can give a smaller imaginary one. Positions are those of the molecule and the atoms that hold it, with the vacuum along +z."}, "known_errors": ["This method's transition states missed our check against measurements: r²SCAN+rVV10 put 18 of 19, mostly of small molecules on silicon and metals, lower against the gas than experiments do, and was off by 0.38 eV on average (76% of their mean size, or 3.7 decades in a rate at 250 °C), and rev-vdW-DF2 by 0.30 eV (59%). A second check judged r²SCAN+rVV10's mean errors by pass marks that we fixed beforehand. Its measurements are mostly of small molecules, and its desorptions mostly of weakly bound ones, near 200 K. The 55 free-energy barriers to desorption from metals were 22% off, mostly too high, which passes, but is no better than guessing one value for all (rev-vdW-DF2 was 30% off, mostly too low, and misses). Without Au and Ag r²SCAN+rVV10's error is 32%, which would miss. The 31 on bare oxides and graphite were 18% off, which passes (rev-vdW-DF2 was 29% off, and misses). The 20 prefactors of desorption were 1.5 decades off, mostly too high, which only just passes, but is no better than guessing one value for all. The 16 free-energy barriers to a first reaction on metals were 26% off, mostly too low, which misses (rev-vdW-DF2 was 26% off, mostly too low, and misses). The 14 free-energy barriers to a layer's decomposition on metals were 51% off, mostly too high, which misses, and is no better than guessing one value for all (rev-vdW-DF2 was 50% off, and misses). The worst was four times too high, in a perfect layer that left its fragments no free site, and 3 more layers gave no value. The 10 chances that a precursor reacts at a collision were 4.2 decades off, too high in 8, which misses, and is no better than guessing one value for all (rev-vdW-DF2 was 4.0 decades off, too high in 8, and misses). About half of those references are our estimates from the dose that saturates a face, whereas the calculation is for its best site. The 12 chances that H₂ or CH₄ reacts at a collision with a metal were 1.6 decades off, too high in 12, which passes (rev-vdW-DF2 was 1.0 decades off, too high in 10, and passes). The 43 full layers' densities were 27% off, which misses. On metals the outcome was right for 42 of 43 molecules that react on heating, and 18 of 27 that leave whole, which misses. Another 5 of its slowest cases hadn't ended. No rate was checked for a precursor of Mo, Ru or Hf, on a native oxide, or for any precursor on a layer.", "In r²SCAN+rVV10, 39 bound states moved by 0.02 eV on average (1% of the binding), and by 0.2 eV at most. The tops of 34 fastest reactions moved by 0.11 eV (11% of the barrier): four were lower by 0.1 to 0.5 eV, and three were higher, the worst by 0.8 and 1.2 eV. Once a slower reaction's top fell by 0.5 eV, which made it the fastest. Both searches share their potentials and their rules for sites, so they can miss the same path.", "Outside the rates, energies are electronic ones, extrapolated to no smearing, with no zero-point, thermal or entropy terms and no spin–orbit coupling. They hold for this slab and coverage, and the slab's size wasn't varied for this case.", "The face is one ideal slab, without steps, defects or impurities other than any that its description names, and it carries one such molecule in each cell.", "These are calculated steps on ideal slabs, and no forecast of whether or where a film grows, even where the methods agree. A rule that we built on such steps called 22 of 50 published cases of selective deposition rightly (44%), where always saying “no selectivity” gets 25.", "The W₂N(001) slab isn't in its lowest form. The values here count from the slab as it was prepared, unless they say otherwise."], "doubts": ["This ordered crystal is a model of the cubic phase, whose N atoms are disordered."], "binding": {"value": {"quantity": "adsorption energy, which is negative where it binds. With its sign turned it's the barrier to desorption, if none lies in the way of adsorption", "eV": {"r²SCAN+rVV10": -3.53, "optB88-vdW": -2.98, "rev-vdW-DF2": -3.05, "RPBE": -1.28}, "agreement": "The slab's 3 methods with dispersion agree on the sign, and span 0.55 eV, or 16% of r²SCAN+rVV10's value. RPBE, without dispersion, has the same sign as r²SCAN+rVV10."}, "relaxed_poses_above_the_lowest_in_r²SCAN+rVV10_eV": "0.00, 0.09, 0.32, 0.34, 0.39, 0.40, 0.44. These are the relaxations' own energies, before any search for a lower magnetic state.", "held_by": "5 bonds between its C and the face's W", "shortest_distances_Å": {"its C to the face's W": 2.22}, "its_most_stretched_bond": "C–C, by 9%", "states": {"the surface alone": {"bonded_neighbours_Å": {"W77": "N86 2.17, N81 2.17, W69 2.69, W70 2.70", "W80": "N84 2.17, N81 2.17, W72 2.69, W65 2.69"}, "bader_charges_e": {"W77": 0.65, "W80": 0.65}, "moments_muB": {"cell": 0.0, "W77": 0.0, "W80": 0.0}, "work_function_eV": 3.89, "d_band_centres_from_the_fermi_level_eV": {"W77": -0.58, "W80": -0.58}, "cell's_moment_by_method_muB": {"r²SCAN+rVV10": 0.0, "rev-vdW-DF2": 0.0, "optB88-vdW": 0.0, "RPBE": 0.0}, "dipole_e_Å": 0.44}, "the free molecule": {"bonded_neighbours_Å": {"N97": "H104 1.01, H105 1.01, C98 1.39", "C99": "H106 1.08, C100 1.39, C98 1.40", "C102": "H109 1.08, C103 1.39, C101 1.39"}, "bader_charges_e": {"N97": -1.15, "C99": -0.02, "C102": -0.01}, "homo_lumo_gap_eV": {"r²SCAN+rVV10": 4.29}}, "the bound molecule": {"bonded_neighbours_Å": {"W77": "N81 2.06, N86 2.26, C99 2.26, W70 2.70, W69 2.72", "W80": "N81 2.07, N84 2.27, C102 2.22, W72 2.71, W65 2.73", "N97": "H104 1.01, H105 1.01, C98 1.37", "C99": "H106 1.09, C98 1.46, C100 1.50, W77 2.26", "C102": "H109 1.09, C101 1.47, C103 1.52, W80 2.22"}, "bader_charges_e": {"W77": 0.98, "W80": 1.0, "N97": -1.18, "C99": -0.22, "C102": -0.22, "sum over the atoms from the gas": -0.98}, "moments_muB": {"cell": 0.46, "W77": 0.0, "W80": 0.0, "N97": 0.0, "C99": 0.0, "C102": 0.0}, "work_function_eV": 3.57, "dipole_e_Å": 0.68}}, "vibrations": {"method": "r²SCAN+rVV10, harmonic, with imaginary wavenumbers written as negative", "moving_atoms": "C6H7N", "zero_point_energy_less_the_reactants_eV": -0.06, "wavenumbers_per_cm": [3596, 3484, 3144, 3108, 3083, 3066, 3049, 1638, 1472, 1432, 1397, 1349, 1293, 1277, 1241, 1151, 1098, 1075, 995, 938, 902, 879, 849, 810, 769, 744, 722, 644, 596, 581, 575, 527, 519, 455, 392, 351, 330, 281, 170, 143, 132, 86]}, "positions_Å": "W65 15.16 12.13 10.33; W69 9.07 12.08 10.35; W70 12.12 15.15 10.35; W72 12.09 9.08 10.36; W77 10.64 13.58 11.98; W80 13.57 10.66 11.99; N81 12.08 12.10 11.91; N84 15.13 9.06 12.36; N86 9.06 15.15 12.36; W93 10.53 10.50 12.14; W94 13.70 13.66 12.14; N97 9.47 11.89 15.16; C98 10.67 11.99 14.51; C99 11.15 13.32 14.17; C100 12.64 13.48 14.20; C101 13.48 12.33 14.23; C102 12.95 10.96 14.11; C103 11.45 10.82 14.27; H104 9.03 10.98 15.17; H105 8.81 12.64 14.99; H106 10.62 14.10 14.72; H107 13.01 14.37 14.72; H108 14.48 12.44 14.64; H109 13.51 10.25 14.72; H110 11.14 9.95 14.84"}, "notes_on_the_binding": ["In optB88-vdW the atoms' moments differ much from r²SCAN+rVV10's in the surface alone and the bound molecule.", "In rev-vdW-DF2 the atoms' moments differ much from r²SCAN+rVV10's in the surface alone and the bound molecule.", "In RPBE the atoms' moments differ much from r²SCAN+rVV10's in the surface alone and the bound molecule."], "reactions": [{"sort": "scission of one of its C–H bonds on the face's metal atoms", "equation": "aniline → C₆H₆N* + H*, by C–H scission, on the face's metal atoms", "reacting_bonds": {"where_the_path's_search_began": "at a C bonded to two C and one H, over one W atom", "bonds_to_break": ["C99–H106"], "pairs_that_the_search_drew_together": ["H106–W94", "C99–W94"]}, "outcome": "One saddle was found on the path. The product has a lower form, which a learned potential found and DFT relaxed, and the way to it wasn't calculated. The reaction energy is that form's.", "values": [{"quantity": "barrier, from the bound molecule to the highest saddle", "eV": {"r²SCAN+rVV10": 0.58, "optB88-vdW": 0.65, "rev-vdW-DF2": 0.57, "RPBE": 0.79}, "agreement": "The slab's 3 methods with dispersion span 0.08 eV, or 14% of r²SCAN+rVV10's value."}, {"quantity": "energy of the highest saddle, from the reactants apart", "eV": {"r²SCAN+rVV10": -2.95, "optB88-vdW": -2.33, "rev-vdW-DF2": -2.48, "RPBE": -0.49}, "agreement": "The slab's 3 methods with dispersion agree on the sign, and span 0.62 eV, or 21% of r²SCAN+rVV10's value. RPBE, without dispersion, has the same sign as r²SCAN+rVV10."}, {"quantity": "reaction energy with all the products on the surface, from the reactants apart", "eV": {"r²SCAN+rVV10": -3.86, "optB88-vdW": -3.18, "rev-vdW-DF2": -3.28, "RPBE": -1.36}, "agreement": "The slab's 3 methods with dispersion agree on the sign, and span 0.68 eV, or 18% of r²SCAN+rVV10's value. RPBE, without dispersion, has the same sign as r²SCAN+rVV10."}], "notes": ["In optB88-vdW the atoms' moments differ much from r²SCAN+rVV10's in the surface before the step, the path's start, the saddle, the path's end and the settled product.", "In rev-vdW-DF2 the atoms' moments differ much from r²SCAN+rVV10's in the surface before the step, the path's start, the saddle, the path's end and the settled product.", "In RPBE the atoms' moments differ much from r²SCAN+rVV10's in the surface before the step, the path's start, the saddle, the path's end and the settled product."], "states": [{"state": "the path's start", "is": "a minimum", "energy_eV": -3.19, "lengths_Å": {"C99–H106": 1.15, "H106–W94": 2.12, "C99–W94": 2.38}, "bonded_neighbours_Å": {"W94": "N57 2.04, N82 2.15, N81 2.28, H106 2.12, C99 2.38", "C99": "H106 1.15, C100 1.47, C98 1.48, W80 2.34, W94 2.38", "H106": "C99 1.15, W94 2.12"}, "bader_charges_e": {"W94": 1.1, "C99": -0.31, "H106": -0.06, "sum over the atoms from the gas": -0.99}, "moments_muB": {"cell": 0.33, "W94": -0.01, "C99": 0.0, "H106": 0.0}, "work_function_eV": 3.48, "dipole_e_Å": 0.76, "other_bonds_since_the_reactants": "W73–N97, W80–C99, W80–C100, W89–C98 and W89–C103 formed"}, {"state": "the saddle", "is": "a saddle", "energy_eV": -2.95, "lengths_Å": {"C99–H106": 1.54, "H106–W94": 1.83, "C99–W94": 2.22}, "imaginary_wavenumber_per_cm": 908, "bonded_neighbours_Å": {"W94": "H106 1.83, N57 2.12, N82 2.14, N81 2.29, C99 2.22", "C99": "C100 1.45, C98 1.47, W94 2.22, W80 2.31", "H106": "W94 1.83"}, "bader_charges_e": {"W94": 1.19, "C99": -0.36, "H106": -0.2, "sum over the atoms from the gas": -1.16}, "moments_muB": {"cell": 0.26, "W94": -0.01, "C99": 0.0, "H106": 0.0}, "work_function_eV": 3.52, "dipole_e_Å": 0.73, "other_bonds_since_the_reactants": "W73–N97, W80–C99, W80–C100, W89–C98 and W89–C103 formed"}, {"state": "the path's end", "is": "a minimum", "energy_eV": -3.41, "lengths_Å": {"C99–H106": 2.58, "H106–W94": 1.76, "C99–W94": 2.22}, "bonded_neighbours_Å": {"W94": "H106 1.76, N57 2.11, N82 2.13, N81 2.31, C99 2.22", "C99": "C100 1.43, C98 1.47, W94 2.22, W80 2.34", "H106": "W94 1.76"}, "bader_charges_e": {"W94": 1.38, "C99": -0.42, "H106": -0.4, "sum over the atoms from the gas": -1.43}, "moments_muB": {"cell": 0.2, "W94": -0.01, "C99": 0.0, "H106": 0.0}, "work_function_eV": 3.58, "dipole_e_Å": 0.68, "other_bonds_since_the_reactants": "W73–N97, W73–C98, W80–C99, W80–C100, W89–C98 and W89–C103 formed"}, {"state": "the settled product", "bonded_neighbours_Å": {"W94": "N57 2.10, N82 2.14, N81 2.26, C99 2.17", "C99": "C100 1.45, C98 1.47, W94 2.17, W80 2.37", "H106": "W78 1.74"}, "bader_charges_e": {"W94": 1.25, "C99": -0.47, "H106": -0.41}, "moments_muB": {"cell": -0.08, "W94": 0.0, "C99": 0.0, "H106": 0.0}, "work_function_eV": 3.7, "dipole_e_Å": 0.57}], "vibrations_at_its_top": {"method": "r²SCAN+rVV10, harmonic, with imaginary wavenumbers written as negative", "moving_atoms": "C6H7NW", "zero_point_energy_less_the_reactants_eV": -0.15, "wavenumbers_per_cm": [3514, 3417, 3165, 3144, 3113, 3107, 1676, 1589, 1587, 1419, 1381, 1359, 1335, 1212, 1165, 1121, 1094, 1035, 1016, 995, 944, 934, 807, 793, 769, 729, 720, 674, 655, 581, 530, 525, 504, 431, 381, 331, 287, 233, 219, 184, 163, 135, 128, 127, -909]}, "positions_Å": {"the saddle": "N57 1.49 1.52 10.06; W73 4.57 1.49 11.95; W80 1.50 -1.45 12.01; N81 -0.09 0.01 12.14; N82 3.06 3.09 12.34; W89 4.39 -1.46 12.18; W94 1.68 1.46 12.17; N97 4.40 1.15 14.08; C98 3.73 -0.14 13.92; C99 2.28 -0.05 13.67; C100 1.47 -1.10 14.26; C101 2.09 -2.14 15.05; C102 3.43 -2.27 15.14; C103 4.32 -1.33 14.49; H104 5.29 1.05 14.56; H105 3.82 1.82 14.58; H106 1.60 1.29 13.99; H107 0.44 -0.85 14.48; H108 1.44 -2.85 15.55; H109 3.88 -3.09 15.69; H110 5.33 -1.23 14.89", "the settled product": "N57 1.49 1.53 10.05; W73 4.57 1.49 11.95; W78 1.51 4.55 12.03; W80 1.49 -1.46 12.03; N81 -0.09 0.00 12.17; N82 3.06 3.04 12.32; W89 4.39 -1.47 12.17; W94 1.68 1.41 12.14; N97 4.41 1.15 14.08; C98 3.70 -0.12 13.94; C99 2.26 0.02 13.71; C100 1.46 -1.05 14.27; C101 2.07 -2.12 15.05; C102 3.41 -2.26 15.13; C103 4.30 -1.32 14.48; H104 5.29 1.05 14.57; H105 3.82 1.83 14.56; H106 1.52 4.54 13.77; H107 0.42 -0.83 14.50; H108 1.41 -2.82 15.55; H109 3.85 -3.09 15.67; H110 5.31 -1.23 14.89"}}, {"sort": "scission of its N–H bond on the face's metal atoms", "equation": "aniline → NHPh* + H*, by N–H scission, on the face's metal atoms", "reacting_bonds": {"where_the_path's_search_began": "with the molecule's H brought to a W atom bonded to two N, and its N to a W atom bonded to three N", "bonds_to_break": ["N97–H104"], "pairs_that_the_search_drew_together": ["H104–W77", "N97–W90"]}, "outcome": "One saddle was found on the path.", "values": [{"quantity": "barrier, from the bound molecule to the highest saddle", "eV": {"r²SCAN+rVV10": 0.88, "optB88-vdW": 0.97, "rev-vdW-DF2": 0.87, "RPBE": 1.2}, "agreement": "The slab's 3 methods with dispersion span 0.10 eV, or 11% of r²SCAN+rVV10's value."}, {"quantity": "energy of the highest saddle, from the reactants apart", "eV": {"r²SCAN+rVV10": -2.65, "optB88-vdW": -2.01, "rev-vdW-DF2": -2.18, "RPBE": -0.08}, "agreement": "The slab's 3 methods with dispersion agree on the sign, and span 0.64 eV, or 24% of r²SCAN+rVV10's value. RPBE, without dispersion, has the same sign as r²SCAN+rVV10."}, {"quantity": "reaction energy with all the products on the surface, from the reactants apart", "eV": {"r²SCAN+rVV10": -4.02, "optB88-vdW": -3.33, "rev-vdW-DF2": -3.39, "RPBE": -1.39}, "agreement": "The slab's 3 methods with dispersion agree on the sign, and span 0.69 eV, or 17% of r²SCAN+rVV10's value. RPBE, without dispersion, has the same sign as r²SCAN+rVV10."}], "notes": ["In optB88-vdW the atoms' moments differ much from r²SCAN+rVV10's in the surface before the step, the path's start, the saddle and the path's end.", "In rev-vdW-DF2 the atoms' moments differ much from r²SCAN+rVV10's in the surface before the step, the path's start, the saddle and the path's end.", "In RPBE the atoms' moments differ much from r²SCAN+rVV10's in the surface before the step, the path's start, the saddle and the path's end."], "states": [{"state": "the saddle", "is": "a saddle", "energy_eV": -2.65, "lengths_Å": {"N97–H104": 1.42, "H104–W77": 2.35, "N97–W90": 2.2}, "imaginary_wavenumber_per_cm": 1511, "bonded_neighbours_Å": {"W77": "N81 2.16, N86 2.25, W69 2.68, W70 2.72", "W90": "N61 2.09, N86 2.14, N97 2.20, N85 2.31, C98 2.32, C99 2.41", "N97": "H105 1.02, C98 1.41, W90 2.20", "H104": "W93 2.14"}, "bader_charges_e": {"W77": 0.7, "W90": 1.31, "N97": -1.19, "H104": 0.04, "sum over the atoms from the gas": -1.4}, "moments_muB": {"cell": 0.41, "W77": 0.03, "W90": 0.01, "N97": 0.0, "H104": 0.0}, "work_function_eV": 3.54, "dipole_e_Å": 0.71, "other_bonds_since_the_reactants": "W73–C100, W76–C103, W89–C101, W89–C102, W90–C98, W90–C99 and W93–H104 formed"}, {"state": "the path's end", "is": "a minimum", "energy_eV": -4.02, "lengths_Å": {"N97–H104": 3.25, "H104–W77": 3.56, "N97–W90": 2.15}, "bonded_neighbours_Å": {"W77": "N81 2.16, N86 2.23, N97 2.61, W69 2.64, W70 2.78", "W90": "N61 2.09, N97 2.15, N86 2.18, N85 2.27, C98 2.24, C99 2.37", "N97": "H105 1.02, C98 1.41, W90 2.15, W77 2.61", "H104": "W93 1.74"}, "bader_charges_e": {"W77": 0.82, "W90": 1.33, "N97": -1.17, "H104": -0.43, "sum over the atoms from the gas": -1.87}, "moments_muB": {"cell": 0.5, "W77": 0.02, "W90": 0.01, "N97": 0.0, "H104": 0.0}, "work_function_eV": 3.78, "dipole_e_Å": 0.51, "other_bonds_since_the_reactants": "W73–C100, W76–C103, W77–N97, W89–C101, W89–C102, W90–C98, W90–C99 and W93–H104 formed"}]}], "other_sorts_that_were_searched": [{"sort": "scission of its N–H bond at the face's N", "equation": "aniline → NHPh* + H*, by N–H scission, with the H going to the face's N", "outcome": "The potential ranked it behind those above, so DFT didn't follow it."}, {"sort": "scission of one of its C–H bonds at the face's N", "equation": "aniline → C₆H₆N* + H*, by C–H scission, with the H going to the face's N", "outcome": "The potential ranked it behind those above, so DFT didn't follow it."}], "rates": {"about": "Rates are by transition-state theory, from each named method's energies on r²SCAN+rVV10's structures, with a value for each temperature. The spread is the range of the methods' logarithms. rev-vdW-DF2 and optB88-vdW are close kin, so their agreement shows little. Gases are ideal, with their translation, rigid rotation, symmetry number and spin. Calculated vibrations are r²SCAN+rVV10's harmonic ones, of the whole molecule and of the surface's light atoms that it engages. A small imaginary one counts as real, and any under 50 cm⁻¹ is raised to that. Estimated vibrations come from a rule of ours, which turns a gas's rigid motions into soft vibrations and is fitted to calculated ones, so their prefactors are only typical ones. On 919 calculated states, most of them outside that fit, it misses the free energy's thermal part by 12% on average (about 13-fold in a rate at 280 °C), and by far more with bulky ligands, so it's shifted to match a like calculated state where there is one. Every site is taken to cover 0.2 nm², to match the calculated one, to ignore its neighbours and to trap each molecule that strikes it while it's empty. Desorption follows from that by detailed balance. “At once” marks a constant over kT/h, about 10¹³ s⁻¹, where this theory fails and no spread is given. A reaction's rate is how fast an unreacted site is converted for good, if that were its only reaction. A product can fall back until its by-product leaves, or until a further step uses it up, which is assumed to take a second. Only the time that a site spends unreacted is counted, so a rate can exceed that step's. An H atom that splits off an arriving molecule on a metal is assumed not to return. The rate includes the wait for a molecule, so it can't exceed the collisions, and methods that all reach that limit may still differ on the barrier. Tunnelling, other conformers and a weakly bound molecule's free gliding are left out, so the spread isn't the whole error. These are single steps on an ideal face, and not rates of growth.", "celsius": [150, 250, 350, 450], "gas_pressure_Pa": 10, "log10_collisions_with_a_site_per_second": [4.4, 4.4, 4.3, 4.3], "the_whole_molecule": {"vibrations": "calculated", "entropy_of_adsorption_J_per_mol_K_at_250_C_and_1_bar": -210, "desorption": {"log10_prefactor_per_second_at_250_C": 19.1, "arrhenius_activation_energy_eV_at_250_C": {"r²SCAN+rVV10": 3.53, "rev-vdW-DF2": 3.05, "optB88-vdW": 2.97}, "log10_rate_constant_per_second": {"r²SCAN+rVV10": [-22.9, -14.8, -9.4, -5.5], "rev-vdW-DF2": [-17.2, -10.3, -5.6, -2.2], "optB88-vdW": [-16.3, -9.5, -5.0, -1.7], "spread": [6.6, 5.3, 4.4, 3.8]}}, "log10_share_of_sites_taken_if_it_did_not_react": {"r²SCAN+rVV10": [0.0, 0.0, 0.0, 0.0], "rev-vdW-DF2": [0.0, 0.0, 0.0, 0.0], "optB88-vdW": [0.0, 0.0, 0.0, 0.0], "spread": [0.0, 0.0, 0.0, 0.0]}}, "reactions": [{"equation": "aniline → C₆H₆N* + H*, by C–H scission, on the face's metal atoms", "note": "By r²SCAN+rVV10 at 250 °C its H could return within a second, so its rate holds only if that H is carried off.", "vibrations": "calculated", "over_its_transition_state_from_the_bound_molecule": {"log10_prefactor_per_second_at_250_C": 12.4, "arrhenius_activation_energy_eV_at_250_C": {"r²SCAN+rVV10": 0.49, "rev-vdW-DF2": 0.49, "optB88-vdW": 0.56}, "log10_rate_constant_per_second": {"r²SCAN+rVV10": [6.6, 7.7, 8.4, 9.0], "rev-vdW-DF2": [6.6, 7.7, 8.4, 9.0], "optB88-vdW": [5.7, 7.0, 7.8, 8.5], "spread": [0.9, 0.7, 0.6, 0.5]}}, "log10_reverse_rate_constant_per_second": {"r²SCAN+rVV10": [2.4, 4.4, 5.8, 6.8], "rev-vdW-DF2": [3.6, 5.4, 6.6, 7.5], "optB88-vdW": [3.1, 5.0, 6.3, 7.2], "spread": [1.2, 1.0, 0.8, 0.7]}, "log10_chance_that_a_colliding_molecule_reacts_before_it_leaves": {"r²SCAN+rVV10": [0.0, 0.0, 0.0, 0.0], "rev-vdW-DF2": [0.0, 0.0, 0.0, 0.0], "optB88-vdW": [0.0, 0.0, 0.0, 0.0], "spread": [0.0, 0.0, 0.0, 0.0]}, "log10_rate_per_site_per_second_if_it_were_the_only_reaction": {"r²SCAN+rVV10": [4.4, 4.4, 4.3, 4.3], "rev-vdW-DF2": [4.4, 4.4, 4.3, 4.3], "optB88-vdW": [4.4, 4.4, 4.3, 4.3], "spread": [0.0, 0.0, 0.0, 0.0]}}, {"equation": "aniline → NHPh* + H*, by N–H scission, on the face's metal atoms", "note": "By r²SCAN+rVV10 at 350 °C its H could return within a second, so its rate holds only if that H is carried off.", "vibrations": "calculated and estimated", "over_its_transition_state_from_the_bound_molecule": {"log10_prefactor_per_second_at_250_C": 12.4, "log10_rate_constant_per_second": {"r²SCAN+rVV10": [3.0, 4.8, 6.0, 6.9], "rev-vdW-DF2": [3.1, 4.8, 6.1, 6.9], "optB88-vdW": [1.9, 3.9, 5.3, 6.3], "spread": [1.2, 0.9, 0.8, 0.6]}}, "log10_rate_per_site_per_second_if_it_were_the_only_reaction": {"r²SCAN+rVV10": [3.0, 4.2, 4.3, 4.3], "rev-vdW-DF2": [3.0, 4.2, 4.3, 4.3], "optB88-vdW": [1.9, 3.8, 4.3, 4.3], "spread": [1.1, 0.4, 0.0, 0.0]}}]}, "run_times": ["placing of the adsorbate's starts, by geometry alone: 4 s on 4 vCPUs (AMD EPYC).", "relaxations with a learned potential, and not DFT, 2 runs (110 atoms): 1 to 37 s each on one shared H100.", "anneals by molecular dynamics, and relaxations with a learned potential, and not DFT, 3 runs (110 atoms): 41 to 46 s each on one shared H100.", "search for poses with the learned potential PET-MAD-S 1.6.0 and D3 (110 atoms): 799 s on 16 vCPUs (Intel Xeon).", "r²SCAN+rVV10 relaxation, with the learned potential PET-MAD choosing the steps, 8 runs (96 to 110 atoms): 285 to 1,294 s each on 16 vCPUs (AMD EPYC, Intel Xeon).", "r²SCAN+rVV10 single point, with a search for lower electronic states, 8 runs (96 to 110 atoms): 3,638 to 14,252 s each on 16 vCPUs (AMD EPYC, Intel Xeon).", "r²SCAN+rVV10 relaxation of a molecule in the DFT code, with the learned potential PET-MAD choosing the steps (14 atoms): 25 s on 8 vCPUs (AMD EPYC).", "r²SCAN+rVV10 single point of a molecule in the DFT code, with a search for lower electronic states (14 atoms): 47 s on 8 vCPUs (AMD EPYC).", "search for the step's paths with the learned potential PET-MAD and D3(BJ), 4 runs (110 atoms): 1,669 to 3,234 s each on 16 vCPUs (AMD EPYC, Intel Xeon).", "r²SCAN+rVV10 search for saddles and their ends in the DFT code, with the learned potential PET-MAD choosing the steps, 2 runs (110 atoms): 4,216 to 8,362 s each on 32 vCPUs (Intel Xeon).", "r²SCAN+rVV10 relaxation, with the learned potential PET-MAD choosing the steps (110 atoms): 3,239 s on 32 vCPUs (Intel Xeon).", "r²SCAN+rVV10 single point, with a search for lower electronic states (110 atoms): 1,749 s on 32 vCPUs (AMD EPYC).", "rev-vdW-DF2 single point, with a search for lower electronic states, 3 runs (96 to 110 atoms): 258 to 291 s each on 32 vCPUs (AMD EPYC).", "optB88-vdW single point, with a search for lower electronic states, 3 runs (96 to 110 atoms): 260 to 1,080 s each on 32 vCPUs (AMD EPYC, Intel Xeon).", "RPBE single point, with a search for lower electronic states, 3 runs (96 to 110 atoms): 304 to 428 s each on 32 vCPUs (AMD EPYC).", "rev-vdW-DF2 single point of a molecule in the DFT code, with a search for lower electronic states (14 atoms): 17 s on 8 vCPUs (AMD EPYC).", "optB88-vdW single point of a molecule in the DFT code, with a search for lower electronic states (14 atoms): 16 s on 8 vCPUs (AMD EPYC).", "RPBE single point of a molecule in the DFT code, with a search for lower electronic states (14 atoms): 9 s on 8 vCPUs (AMD EPYC).", "rev-vdW-DF2 single points on 3 structures in the DFT code, with a search for lower electronic states, 2 runs (110 atoms): 1,091 to 1,294 s each on 32 vCPUs (Intel Xeon).", "optB88-vdW single points on 3 structures in the DFT code, with a search for lower electronic states, 2 runs (110 atoms): 926 to 1,271 s each on 32 vCPUs (AMD EPYC, Intel Xeon).", "RPBE single points on 3 structures in the DFT code, with a search for lower electronic states, 2 runs (110 atoms): 1,618 to 1,897 s each on 32 vCPUs (AMD EPYC, Intel Xeon).", "r²SCAN+rVV10 force constants by finite differences in the DFT code, 4 runs (96 to 110 atoms): 669 to 15,854 s each on 16 vCPUs (Intel Xeon).", "r²SCAN+rVV10 force constants by finite differences in the DFT code (14 atoms): 442 s on 8 vCPUs (AMD EPYC).", "r²SCAN+rVV10 force constants by finite differences in the DFT code (110 atoms): 14,257 s on 32 vCPUs (Intel Xeon)."]}